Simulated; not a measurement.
{"formula": "SrZnP2", "space_group": "Pnma", "property": "plasma frequency and Fermi velocity", "method": {"name": "r²SCAN", "program": "The DFT code and BoltzTraP2 26.3.1", "known_error": "In our tests on 28 metals, its plasma frequencies missed the measured ones by 13% in the median and were mostly too high, most of all in the magnets Fe and FeSn, at 1.7 and 2.6 times the measured."}, "notes": ["BoltzTraP2 interpolated the bands from 5400 irreducible k-points. The sums over the Fermi surface are at 300 K, without spin–orbit coupling. The plasma frequency is Drude's, unscreened. All electrons are taken to have one mean free path λ, which isn't calculated. Correlations that make electrons heavier are left out."], "caution": "Some of these results are doubtful; see the notes after them.", "values": {"plasma_frequency_eV": 1.01, "rms_fermi_velocity_1e5_m_per_s": 3.53, "resistivity_times_mean_free_path_1e-16_ohm_m2": 257, "lowest_plasma_frequency_eV": 0.27, "highest_plasma_frequency_eV": 1.55, "resistivity_times_mean_free_path_along_best_axis_1e-16_ohm_m2": 137, "resistivity_times_mean_free_path_along_worst_axis_1e-16_ohm_m2": 728}, "structure": {"cell": {"a": 21.731, "b": 3.856, "c": 4.02}, "sites": [["Sr", "4c", 0.1098, 0.25, 0.189], ["Zn", "4c", 0.2502, 0.25, 0.6878], ["P", "4c", 0.0029, 0.25, 0.6738], ["P", "4c", 0.3179, 0.25, 0.1878]], "relaxed_in": "r²SCAN", "starting_structure": "a calculated one from the Alexandria database"}, "ground_state": {"method": "r²SCAN", "program": "dft", "energy_above_hull_meV_per_atom": 78, "magnetic_order": "none"}, "notes_on_the_results": {"notes": ["The plasma frequency is 1.55 eV along b, 0.78 along c and 0.27 along a, with a root mean square of 1.01. On their own k-mesh, these sums have 0.066 states per eV and atom at the Fermi level.", "The resistivity times λ is 137 × 10⁻¹⁶ Ω m² along b, 334 along c and 728 along a, with a harmonic mean of 257.", "In this method it has few carriers, whose number rests on a slight overlap of the bands, so these figures are only rough.", "The remaining notes are on the crystal's structure and ground state.", "The ground state's bands, in r²SCAN, touch or overlap only slightly, and that functional can close a real gap."]}, "run_times": {"this_property": ["r²SCAN single point with band energies, 15 runs (16 atoms, 64 k-points): from 14 s (bands at 135 k-points) to 66 s (bands at 1,350 k-points) on 16 vCPUs (AMD EPYC), summing to 8.0 min.", "BoltzTraP2, band interpolation and Boltzmann transport, 5 runs (16 atoms, 4 bands): from 2 s (60 irreducible k-points) to 19 s (1,968 irreducible k-points) on 4 vCPUs (Intel Xeon), summing to 30 s.", "BoltzTraP2, band interpolation and Boltzmann transport (16 atoms, 4 bands, 5,400 irreducible k-points): 96 s on 32 vCPUs (AMD EPYC).", "Together these used 3.0 vCPU-hours."]}}